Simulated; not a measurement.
{"formula": "Na6Si3OS8", "space_group": "P2_1/c", "property": "relaxed structure and ground state", "method": {"name": "HSEsol", "program": "dft", "in_general": "The crystal is relaxed with density functional theory in a plane-wave PAW code, using HSEsol, a hybrid of PBEsol with a quarter of exact exchange at short range, with spin. DFT starts from a learned potential's guess (PET-MAD or PET-OMat) where that lies near the starting structure, and from the starting structure too where the guess goes far. A few collinear magnetic orders are tried wherever a moment survives, and the relaxation keeps the starting symmetry unless such an order lowers it. All this is at 0 K, for perfectly ordered crystals, without zero-point energy, spin–orbit coupling, a Hubbard U or long-range dispersion forces. Here r²SCAN relaxes each crystal first and searches its magnetic orders. HSEsol then relaxes it again on a coarser k-mesh, and its energy is corrected to the usual mesh by the change that r²SCAN shows between the two. In HSE06, where we tested it, that leaves an error of about 2 meV per atom in an insulator, and up to 20 in a metal. Where both functionals give a crystal no moments and a gap of over 0.15 eV, and r²SCAN shows that the coarser mesh displaces its structure, that is corrected in the same way.", "caveats": ["HSEsol keeps HSE06's screening length, which HSE06's authors chose partly by its agreement with 13 solids' measured band gaps, and this crystal may have been among them."]}, "structure": {"cell": {"a": 6.766, "b": 14.276, "c": 17.387, "beta": 112.2}, "sites": [["Na", "4e", 0.0112, 0.0749, 0.0878], ["Na", "4e", 0.0692, 0.6528, 0.8623], ["Na", "4e", 0.1022, 0.1862, 0.3257], ["Na", "4e", 0.2723, 0.0622, 0.5271], ["Na", "4e", 0.3473, 0.5014, 0.2922], ["Na", "4e", 0.4601, 0.1731, 0.987], ["Si", "4e", 0.1907, 0.6462, 0.6507], ["Si", "4e", 0.3043, 0.6431, 0.1244], ["Si", "4e", 0.4901, 0.2325, 0.1763], ["O", "4e", 0.1871, 0.7418, 0.1291], ["S", "4e", 0.0877, 0.5381, 0.1231], ["S", "4e", 0.1035, 0.1167, 0.8433], ["S", "4e", 0.211, 0.2466, 0.0726], ["S", "4e", 0.2446, 0.6762, 0.3409], ["S", "4e", 0.2869, 0.5618, 0.574], ["S", "4e", 0.4123, 0.1412, 0.2607], ["S", "4e", 0.4168, 0.6356, 0.0293], ["S", "4e", 0.4359, 0.6286, 0.7745]], "relaxed_in": "HSEsol", "starting_structure": "a measured one from the Crystallography Open Database", "before_relaxation": {"space_group": "P2_1/c", "cell": {"a": 6.801, "b": 14.341, "c": 17.514, "beta": 112.29}, "sites": [["Na", "4e", 0.0116, 0.0765, 0.0881], ["Na", "4e", 0.0699, 0.6512, 0.8616], ["Na", "4e", 0.1075, 0.186, 0.327], ["Na", "4e", 0.2742, 0.0625, 0.5278], ["Na", "4e", 0.3455, 0.5009, 0.2918], ["Na", "4e", 0.4573, 0.1704, 0.9873], ["Si", "4e", 0.1939, 0.6462, 0.6509], ["Si", "4e", 0.3045, 0.6436, 0.1243], ["Si", "4e", 0.4916, 0.2331, 0.1772], ["O", "4e", 0.186, 0.7423, 0.1277], ["S", "4e", 0.0889, 0.539, 0.1229], ["S", "4e", 0.0972, 0.1156, 0.8424], ["S", "4e", 0.2138, 0.2475, 0.0738], ["S", "4e", 0.2456, 0.6774, 0.3407], ["S", "4e", 0.2883, 0.5613, 0.5746], ["S", "4e", 0.4139, 0.1415, 0.2609], ["S", "4e", 0.4199, 0.6358, 0.0308], ["S", "4e", 0.4365, 0.6293, 0.7738]]}}, "values": {"volume_Å3_per_atom": 21.6, "density_g_per_cm3": 2.11, "formation_energy_eV_per_atom": -1.317, "band_gap_eV": 4.56, "least_direct_gap_eV": 4.65, "magnetic_order": "none"}, "measured": ["The calculation began from the structure of COD 7044187 (Wu et al., Dalton Trans., 2017, doi:10.1039/C7DT03125D)."], "notes_on_the_results": {"notes": ["Relaxed Na₆Si₃OS₈: space group P2_1/c, 72 atoms in the primitive cell, 21.60 Å³ per atom, 2.11 g/cm³", "Neighbours: Na1 has 6 S at 2.77 to 3.34 Å [NaS₆ octahedron, uneven bonds, angles 66 to 104°]. Na2 has 6 S (4 at 2.80 to 2.98 and 2 at 3.36 to 3.39 Å) [1 more S at 3.98 Å]. Na3 has 1 O at 2.50 Å, 5 S (4 at 2.79 to 2.96 and 1 at 3.36 Å) and 2 Si at 3.23 and 3.24 Å. Na4 has 6 S (5 at 2.82 to 2.98 and 1 at 3.40 Å) and 1 Si at 3.35 Å [NaS₆ octahedron, uneven bonds, angles 63 to 103°]. Na5 has 6 S at 2.73 to 2.93 Å [NaS₆ octahedron, angles 73 to 106°]. Na6 has 5 S at 2.82 to 2.90 Å [distorted NaS₅ square pyramid]. Si1 and Si2 have 1 O at 1.63 to 1.64 Å and 3 S at 2.07 to 2.18 Å [SiOS₃ tetrahedron, angles 104 to 117°]. Si3 has 4 S at 2.07 to 2.17 Å [SiS₄ tetrahedron, angles 105 to 118°]. O has 2 Si at 1.63 and 1.64 Å (152° apart) and 1 Na at 2.50 Å. S1 and S4 have 1 Si at 2.09 Å and 5 Na at 2.79 to 2.97 Å. S2 has 1 Si at 2.08 Å and 5 Na at 2.73 to 3.36 Å. S3 and S5 have 1 Si at 2.07 to 2.08 Å and 4 Na at 2.77 to 2.93 Å. S6 has 2 Si at 2.17 and 2.18 Å (105° apart) and 3 Na (1 at 2.81, 1 at 2.93 and 1 at 3.34 Å). S7 has 1 Si at 2.07 Å and 5 Na (4 at 2.84 to 2.98 and 1 at 3.36 Å). S8 has 2 Si at 2.14 and 2.18 Å (105° apart) and 3 Na (1 at 2.87, 1 at 3.39 and 1 at 3.40 Å). The shortest Si–Si distance is 3.18 Å and Na–Na 3.55 Å.", "Formation energy: −1.317 eV per atom, from bcc Na (space group Im-3m), Si (space group Fd-3m), O₂ molecules and orthorhombic S₈ (space group Fddd).", "Magnetism: no moments.", "r²SCAN had relaxed the crystal to 21.90 Å³ per atom.", "Band gap (HSEsol): 4.56 eV, indirect, from the zone-boundary point k = (0.5, 0, 0) to Γ. The least direct gap is 4.65 eV, at Γ. On this structure r²SCAN's gap is 4.17 eV, and its least direct gap is 4.21 eV. Here k is in the reciprocal axes of the conventional cell."]}, "run_times": {"this_calculation": ["The learned potential PET-MAD, first guess at the structure, which DFT may not use (72 atoms): 26 s on 4 vCPUs (AMD EPYC).", "r²SCAN single point, 4 runs (72 atoms): from 16 s (4 k-points) to 80 s (36 k-points) on 16 vCPUs, summing to 3.4 min.", "r²SCAN relaxation (72 atoms, 8 k-points, 6 steps): 41 s on 16 vCPUs (AMD EPYC).", "HSEsol relaxation (72 atoms, 4 k-points, 5 steps): 13 min on 32 vCPUs (AMD EPYC).", "r²SCAN single point with band energies, 3 runs (72 atoms, 8 k-points): from 49 s (bands at 15 k-points) to 2.9 min (bands at 35 k-points) on 16 vCPUs (Intel Xeon), summing to 5.8 min.", "HSEsol single point with band energies (72 atoms, 4 k-points, bands at 2 k-points): 11 min on 32 vCPUs (AMD EPYC).", "Together these used 15 vCPU-hours."]}}